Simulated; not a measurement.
{"material": "amorphous Ti₀.₉Al₀.₁O₁.₉₅ on monolayer MoS₂", "family": "amorphous insulators on monolayer channels", "design": {"channel": "MoS2", "host": "Ti", "guest": "Al", "share": 0.1, "nitrogen": 0}, "what": "one periodic stack of amorphous Ti₀.₉Al₀.₁O₁.₉₅ and monolayer MoS₂, with two interfaces", "formula": "Al4Mo12Ti36H8O82S24", "method": "A stack is periodic, with one perfect trigonal prismatic sheet of 12 formula units between the two faces of a film of the insulator. The film was melted and quenched alone by the learned potential PET-MAD, with every mass set to 25 u, and four hydrogens on each face, which extra anions balance (two H₂O in an oxide). Restraints kept it within 21 Å, the anions apart, and each hydrogen on an anion near its face. That potential, with D3's dispersion, laid the sheet on the film and set the stack's height. Then r²SCAN+rVV10 relaxed its atoms for up to about eight steps at Γ, and r²SCAN at one other k-point lined up the sheet and the film's middle by the potentials at their atoms. The insulator's edges are medians over 6 cells of the glass alone, which PET-MAD quenched and r²SCAN relaxed. They are from PBE0 with 1/ε∞ of exact exchange, in one snapshot of PET-MAD's zero-point and 300 K vibrations. The sheet is cut from the 2H crystal, as r²SCAN+rVV10 relaxes that. Its edges are the free sheet's in HSE06, each moved as spin–orbit coupling moves r²SCAN's. The code is our DFT code, but for the crystal, the spin–orbit shifts and the glass's ε∞, which are VASP's.", "check_against_measurements": {"summary": "This method failed its check, against 20 barriers for holes by photoemission on MoS₂ and WS₂ of one or more layers. A change of insulator was 1.31 eV off (root mean square), where 0.5 was allowed and predicting no change gives 1.28. The values were 1.0 eV off, and the worst, one each of TiO₂ and ZnO, 2.5 eV. Three changes of channel on silica were 0.95 eV off, against 0.57. Six conduction edges by internal photoemission were from 0.4 eV too low to 1.4 eV too high. These figures are from before hydrogen was tethered to the anions in the melt. The channel's gap, which the barrier for electrons subtracts, is unchecked, as are the density, the permittivity and the bonds.", "properties": {}}, "caveats": ["The barriers rest on the dipoles of the film's faces, which the potential and the assumed amount of hydrogen set, and the standard errors leave that out. The potential feels no long-range field, and nothing keeps a film unpolarised. So a stack's barriers are for the film's middle, between faces whose own can differ by 2 eV. An insulator that is grown on a sheet may meet it quite differently, and its screening of the sheet's gap isn't included.", "A stack has a gap if r²SCAN gives it over 0.3 eV at its one k-point. The others are averaged in, and the mean is unsound if they are the majority.", "By our own rule, a cell is partly crystallised if its cations' strongest Bragg peak is over half a perfect crystal's. Glassy ones have 0.15 to 0.4 of it, and some lie between.", "The hybrid's gaps of these glasses can miss those of real films by about 2 eV either way. Silica's is 9.9 eV against a measured 8.9 (Afanas'ev and Stesmans, 2000).", "The quick quench leaves defects in some films, such as molecules of water, or silicon with under four anions."], "against_photoemission": "This very pair wasn't compared. In the check's TiO₂ on monolayer MoS₂, the barrier for holes is within 0.1 eV of one group's measured value. In the check's TiO₂ on multilayer MoS₂, the barrier for holes is 2.49 eV above one group's measured value. Those two groups' measurements conflict by about 2.5 eV, once the calculated change with thickness is allowed for. This design may miss by another amount.", "this_stack": {"electron_barrier_ev": 0.551, "hole_barrier_ev": 2.113, "r2scan_gap_at_one_k_point_ev": 1.713}, "mean_of_all_stacks": {"electron_barrier_ev": 0.378, "hole_barrier_ev": 2.288, "percent_with_a_gap": 100.0}, "partly_crystallised": false, "strongest_bragg_peak_of_the_cations": 0.359, "closest_pair_across_without_hydrogen": {"atoms": "S–O", "angstrom": 2.82}, "hydrogens_on_no_anion": 0, "quench_ps": 13.8, "structure_from_learned_potential": {"lattice_angstrom": [[11.0, 0.0, 0.0], [-5.5, 9.526, 0.0], [0.0, 0.0, 25.6]], "sites_fractional": [["Mo", 0.177, 0.6735, 0.0577], ["S", 0.8434, 0.3402, 0.9971], ["S", 0.8455, 0.3417, 0.1187], ["Mo", 0.3441, 0.0066, 0.0585], ["S", 0.0103, 0.6736, 0.9973], ["S", 0.0107, 0.6733, 0.1187], ["Mo", 0.1776, 0.1738, 0.0577], ["S", 0.8441, 0.8395, 0.9971], ["S", 0.8429, 0.8398, 0.1186], ["Mo", 0.344, 0.5079, 0.0577], ["S", 0.0109, 0.1739, 0.9969], ["S", 0.011, 0.1758, 0.1173], ["Mo", 0.5108, 0.8402, 0.0578], ["S", 0.1778, 0.5079, 0.9967], ["S", 0.1773, 0.5077, 0.1182], ["Mo", 0.5116, 0.3412, 0.0582], ["S", 0.1757, 0.0051, 0.9981], ["S", 0.1766, 0.0072, 0.1188], ["Mo", 0.6772, 0.6736, 0.0577], ["S", 0.3448, 0.3414, 0.9975], ["S", 0.3439, 0.3413, 0.1185], ["Mo", 0.8434, 0.0061, 0.0576], ["S", 0.5109, 0.6741, 0.997], ["S", 0.5108, 0.674, 0.1184], ["Mo", 0.6792, 0.1739, 0.0587], ["S", 0.3442, 0.8409, 0.9973], ["S", 0.3439, 0.8396, 0.1187], ["Mo", 0.8442, 0.5069, 0.0579], ["S", 0.5139, 0.1741, 0.9988], ["S", 0.5114, 0.1743, 0.1192], ["Mo", 0.0093, 0.8391, 0.0584], ["S", 0.6775, 0.5069, 0.9972], ["S", 0.6781, 0.5082, 0.1187], ["Mo", 0.0108, 0.3419, 0.0573], ["S", 0.6771, 0.0074, 0.9972], ["S", 0.6775, 0.0061, 0.1188], ["O", 0.09, 0.8531, 0.7601], ["O", 0.7847, 0.4146, 0.8043], ["O", 0.3423, 0.908, 0.8187], ["Ti", 0.8965, 0.1569, 0.6347], ["O", 0.6878, 0.7613, 0.5247], ["O", 0.6621, 0.9942, 0.5444], ["O", 0.6818, 0.3202, 0.5679], ["O", 0.3007, 0.2221, 0.4214], ["Ti", 0.8817, 0.3577, 0.5641], ["O", 0.339, 0.6477, 0.8212], ["O", 0.9494, 0.9103, 0.6989], ["O", 0.1143, 0.8276, 0.3481], ["Ti", 0.6478, 0.2112, 0.7813], ["O", 0.8491, 0.5445, 0.3695], ["O", 0.5555, 0.4731, 0.5401], ["Ti", 0.0373, 0.0102, 0.7624], ["Ti", 0.4395, 0.8315, 0.7961], ["O", 0.6176, 0.6824, 0.7478], ["O", 0.0593, 0.2497, 0.667], ["O", 0.9779, 0.939, 0.5086], ["O", 0.0467, 0.5977, 0.7227], ["Al", 0.1055, 0.4195, 0.3421], ["Ti", 0.0793, 0.655, 0.369], ["Ti", 0.5198, 0.6007, 0.5025], ["O", 0.1116, 0.5717, 0.3166], ["O", 0.6416, 0.4569, 0.6438], ["Ti", 0.5679, 0.9576, 0.6852], ["Ti", 0.0033, 0.1069, 0.2939], ["O", 0.1867, 0.9398, 0.452], ["O", 0.3889, 0.0837, 0.3638], ["Ti", 0.8459, 0.909, 0.395], ["O", 0.2076, 0.0693, 0.8138], ["O", 0.6824, 0.2495, 0.3917], ["O", 0.3755, 0.8503, 0.4947], ["Ti", 0.1409, 0.0985, 0.4729], ["O", 0.5284, 0.408, 0.3719], ["O", 0.1619, 0.3753, 0.7697], ["Al", 0.9846, 0.9379, 0.6286], ["Ti", 0.3563, 0.2182, 0.844], ["O", 0.6208, 0.6163, 0.8587], ["Ti", 0.6352, 0.2813, 0.6392], ["O", 0.0456, 0.2826, 0.2976], ["O", 0.4381, 0.2387, 0.6217], ["O", 0.5403, 0.0843, 0.6521], ["O", 0.145, 0.518, 0.5101], ["Ti", 0.3327, 0.01, 0.5042], ["O", 0.4976, 0.2128, 0.809], ["O", 0.0683, 0.3789, 0.8584], ["Ti", 0.2427, 0.461, 0.8314], ["O", 0.8131, 0.6063, 0.7199], ["O", 0.88, 0.8401, 0.8126], ["O", 0.7499, 0.0239, 0.6785], ["O", 0.8068, 0.264, 0.6312], ["O", 0.732, 0.7283, 0.3464], ["O", 0.0854, 0.2269, 0.485], ["Ti", 0.0781, 0.7085, 0.5959], ["O", 0.5269, 0.5933, 0.6381], ["Ti", 0.9503, 0.2579, 0.8051], ["O", 0.1539, 0.0859, 0.3131], ["Ti", 0.5931, 0.5479, 0.6977], ["Ti", 0.7045, 0.5769, 0.3891], ["Ti", 0.1754, 0.3767, 0.5271], ["O", 0.9547, 0.0997, 0.7947], ["Ti", 0.8348, 0.3983, 0.4186], ["O", 0.3358, 0.4491, 0.4816], ["O", 0.5773, 0.0301, 0.7566], ["O", 0.9481, 0.0283, 0.2284], ["O", 0.6812, 0.4463, 0.4489], ["O", 0.3504, 0.3817, 0.8506], ["Ti", 0.3749, 0.415, 0.4095], ["O", 0.4804, 0.1424, 0.4696], ["O", 0.5539, 0.6005, 0.4335], ["Al", 0.4767, 0.4144, 0.6036], ["O", 0.4873, 0.8184, 0.6296], ["O", 0.9926, 0.2782, 0.5697], ["O", 0.891, 0.0041, 0.5958], ["Ti", 0.2213, 0.3373, 0.708], ["Ti", 0.6811, 0.7536, 0.8116], ["O", 0.2743, 0.5328, 0.6824], ["Ti", 0.974, 0.7742, 0.4818], ["O", 0.36, 0.1567, 0.9085], ["O", 0.8597, 0.7577, 0.2572], ["Ti", 0.3726, 0.6111, 0.614], ["O", 0.9553, 0.5241, 0.5955], ["O", 0.9493, 0.7607, 0.6254], ["O", 0.8962, 0.3076, 0.7475], ["O", 0.8455, 0.3842, 0.4946], ["O", 0.6775, 0.3102, 0.7157], ["Ti", 0.2182, 0.6671, 0.69], ["O", 0.3093, 0.4193, 0.5876], ["O", 0.8534, 0.0038, 0.3363], ["Ti", 0.4811, 0.8829, 0.5581], ["Ti", 0.3268, 0.0495, 0.6419], ["O", 0.42, 0.405, 0.7125], ["O", 0.2628, 0.1259, 0.5245], ["Al", 0.271, 0.9752, 0.7735], ["O", 0.1305, 0.7825, 0.5322], ["O", 0.4297, 0.6806, 0.5447], ["O", 0.2194, 0.6496, 0.6137], ["O", 0.2614, 0.4365, 0.3693], ["O", 0.7572, 0.1669, 0.8343], ["O", 0.1719, 0.8055, 0.6623], ["O", 0.1706, 0.1582, 0.7286], ["O", 0.3801, 0.9778, 0.5762], ["O", 0.9877, 0.4037, 0.3936], ["O", 0.8413, 0.7424, 0.4317], ["O", 0.3374, 0.0446, 0.7125], ["O", 0.612, 0.8695, 0.8262], ["Ti", 0.9885, 0.7537, 0.7014], ["O", 0.2408, 0.6848, 0.4083], ["Ti", 0.5064, 0.225, 0.404], ["O", 0.1653, 0.0343, 0.6242], ["Ti", 0.8526, 0.4571, 0.742], ["O", 0.8513, 0.6389, 0.5272], ["Ti", 0.1958, 0.0113, 0.3677], ["Ti", 0.7975, 0.9409, 0.5209], ["O", 0.0214, 0.6475, 0.4467], ["O", 0.7836, 0.9653, 0.45], ["O", 0.3848, 0.7945, 0.7251], ["O", 0.036, 0.013, 0.4056], ["Ti", 0.7181, 0.4608, 0.5172], ["Ti", 0.1996, 0.686, 0.4744], ["H", 0.8901, 0.8471, 0.2394], ["H", 0.945, 0.7614, 0.2688], ["H", 0.9681, 0.0811, 0.1964], ["H", 0.771, 0.7431, 0.31], ["H", 0.53, 0.5303, 0.8604], ["H", 0.9144, 0.7758, 0.8182], ["H", 0.7156, 0.0644, 0.8365], ["H", 0.3519, 0.0656, 0.9117]]}, "structure_after_r2scan": {"lattice_angstrom": [[11.0, 0.0, 0.0], [-5.5, 9.526, 0.0], [0.0, 0.0, 25.6]], "sites_fractional": [["Mo", 0.1956, 0.6683, 0.0541], ["S", 0.8615, 0.3345, 0.9931], ["S", 0.8636, 0.3356, 0.1154], ["Mo", 0.3623, 0.0013, 0.0548], ["S", 0.0282, 0.6681, 0.9934], ["S", 0.0287, 0.6673, 0.1155], ["Mo", 0.1959, 0.1679, 0.0543], ["S", 0.862, 0.834, 0.9932], ["S", 0.8609, 0.8341, 0.1154], ["Mo", 0.3622, 0.5016, 0.0543], ["S", 0.0292, 0.168, 0.9929], ["S", 0.029, 0.1693, 0.1141], ["Mo", 0.5289, 0.8348, 0.0542], ["S", 0.1964, 0.5023, 0.9928], ["S", 0.1953, 0.5017, 0.115], ["Mo", 0.5291, 0.3346, 0.0546], ["S", 0.1935, 0.999, 0.9944], ["S", 0.1951, 0.0012, 0.1158], ["Mo", 0.6951, 0.6677, 0.0542], ["S", 0.3627, 0.3352, 0.9938], ["S", 0.3621, 0.3348, 0.1154], ["Mo", 0.8618, 0.0007, 0.054], ["S", 0.5286, 0.6681, 0.9931], ["S", 0.5287, 0.6681, 0.1153], ["Mo", 0.6968, 0.1681, 0.055], ["S", 0.3624, 0.8357, 0.9932], ["S", 0.362, 0.8342, 0.1153], ["Mo", 0.8619, 0.5011, 0.0543], ["S", 0.5315, 0.168, 0.9947], ["S", 0.5294, 0.1681, 0.1159], ["Mo", 0.0278, 0.8338, 0.0549], ["S", 0.695, 0.5007, 0.9932], ["S", 0.6957, 0.5017, 0.1154], ["Mo", 0.0291, 0.3357, 0.0536], ["S", 0.6956, 0.0017, 0.9933], ["S", 0.6959, 0.0005, 0.1155], ["O", 0.0927, 0.8648, 0.7606], ["O", 0.7702, 0.4078, 0.8049], ["O", 0.3386, 0.9165, 0.8206], ["Ti", 0.8942, 0.1588, 0.6359], ["O", 0.6825, 0.762, 0.5256], ["O", 0.6576, 0.9955, 0.5459], ["O", 0.6751, 0.3179, 0.568], ["O", 0.2949, 0.2192, 0.4222], ["Ti", 0.8744, 0.3555, 0.5647], ["O", 0.3267, 0.6503, 0.8239], ["O", 0.9443, 0.9129, 0.7002], ["O", 0.0986, 0.8241, 0.3488], ["Ti", 0.6292, 0.2104, 0.7816], ["O", 0.8411, 0.5448, 0.3697], ["O", 0.5521, 0.4748, 0.5415], ["Ti", 0.0303, 0.0129, 0.7634], ["Ti", 0.4294, 0.8322, 0.7984], ["O", 0.6177, 0.6928, 0.7458], ["O", 0.055, 0.2524, 0.6691], ["O", 0.973, 0.9395, 0.5097], ["O", 0.0423, 0.6045, 0.7234], ["Al", 0.1028, 0.4223, 0.3433], ["Ti", 0.0707, 0.6525, 0.3695], ["Ti", 0.5151, 0.6011, 0.5038], ["O", 0.1097, 0.5743, 0.3172], ["O", 0.6393, 0.4579, 0.6448], ["Ti", 0.5637, 0.9583, 0.6867], ["Ti", 0.9976, 0.1085, 0.2937], ["O", 0.1799, 0.9367, 0.4532], ["O", 0.379, 0.0775, 0.3638], ["Ti", 0.8392, 0.9091, 0.3957], ["O", 0.1946, 0.0741, 0.8177], ["O", 0.6752, 0.2518, 0.3923], ["O", 0.3699, 0.8481, 0.4957], ["Ti", 0.1357, 0.0984, 0.4738], ["O", 0.5224, 0.4048, 0.3743], ["O", 0.1662, 0.3776, 0.7726], ["Al", 0.9795, 0.9381, 0.63], ["Ti", 0.3448, 0.222, 0.847], ["O", 0.6128, 0.6159, 0.8548], ["Ti", 0.6295, 0.2813, 0.6392], ["O", 0.0432, 0.285, 0.2992], ["O", 0.4341, 0.2395, 0.6225], ["O", 0.5356, 0.0837, 0.6525], ["O", 0.1414, 0.5181, 0.5101], ["Ti", 0.327, 0.0088, 0.505], ["O", 0.4708, 0.2057, 0.8044], ["O", 0.0555, 0.3802, 0.8587], ["Ti", 0.2332, 0.4633, 0.835], ["O", 0.8111, 0.6095, 0.7218], ["O", 0.877, 0.8464, 0.814], ["O", 0.7457, 0.0259, 0.6796], ["O", 0.8007, 0.2631, 0.6318], ["O", 0.7226, 0.7298, 0.3479], ["O", 0.0807, 0.2271, 0.4862], ["Ti", 0.0752, 0.7078, 0.5968], ["O", 0.5221, 0.5924, 0.6389], ["Ti", 0.9407, 0.261, 0.8053], ["O", 0.1466, 0.0849, 0.3134], ["Ti", 0.592, 0.5517, 0.6986], ["Ti", 0.6984, 0.5777, 0.3898], ["Ti", 0.1705, 0.3764, 0.5286], ["O", 0.9441, 0.1026, 0.7925], ["Ti", 0.8274, 0.3989, 0.4194], ["O", 0.3323, 0.4461, 0.4834], ["O", 0.569, 0.0324, 0.7564], ["O", 0.9451, 0.0342, 0.2279], ["O", 0.6817, 0.4536, 0.4504], ["O", 0.3413, 0.386, 0.8565], ["Ti", 0.3696, 0.4136, 0.4115], ["O", 0.4742, 0.1415, 0.4698], ["O", 0.5466, 0.5997, 0.4344], ["Al", 0.4723, 0.4152, 0.6048], ["O", 0.4794, 0.8169, 0.6309], ["O", 0.9886, 0.2794, 0.5709], ["O", 0.8863, 0.0045, 0.597], ["Ti", 0.2199, 0.339, 0.7099], ["Ti", 0.6779, 0.7592, 0.8108], ["O", 0.269, 0.5337, 0.6837], ["Ti", 0.9693, 0.776, 0.4821], ["O", 0.369, 0.1569, 0.9076], ["O", 0.8706, 0.7699, 0.2636], ["Ti", 0.3667, 0.6103, 0.6158], ["O", 0.9479, 0.5237, 0.5949], ["O", 0.9484, 0.7622, 0.6279], ["O", 0.9094, 0.326, 0.7467], ["O", 0.8397, 0.3836, 0.4952], ["O", 0.673, 0.3093, 0.7166], ["Ti", 0.2141, 0.6696, 0.6915], ["O", 0.305, 0.4183, 0.5893], ["O", 0.8499, 0.0056, 0.337], ["Ti", 0.4757, 0.8818, 0.5591], ["Ti", 0.321, 0.0483, 0.6434], ["O", 0.4206, 0.4092, 0.7145], ["O", 0.2575, 0.1246, 0.5253], ["Al", 0.2733, 0.9933, 0.7764], ["O", 0.1254, 0.7818, 0.5329], ["O", 0.4228, 0.6785, 0.5464], ["O", 0.2116, 0.6468, 0.6147], ["O", 0.2576, 0.4388, 0.3714], ["O", 0.7454, 0.168, 0.8318], ["O", 0.1736, 0.8105, 0.6631], ["O", 0.1689, 0.1609, 0.7299], ["O", 0.3749, 0.9769, 0.5766], ["O", 0.9837, 0.4095, 0.3938], ["O", 0.8346, 0.7427, 0.4323], ["O", 0.3349, 0.0507, 0.7135], ["O", 0.6054, 0.8714, 0.8254], ["Ti", 0.9893, 0.7577, 0.7033], ["O", 0.234, 0.6876, 0.4084], ["Ti", 0.4948, 0.2196, 0.4038], ["O", 0.1602, 0.0355, 0.6254], ["Ti", 0.8451, 0.4578, 0.7436], ["O", 0.8475, 0.6426, 0.5286], ["Ti", 0.1857, 0.0082, 0.3678], ["Ti", 0.7921, 0.9425, 0.5218], ["O", 0.014, 0.6462, 0.4476], ["O", 0.7792, 0.9672, 0.4511], ["O", 0.3788, 0.7942, 0.7274], ["O", 0.0299, 0.0108, 0.407], ["Ti", 0.716, 0.4645, 0.5186], ["Ti", 0.1931, 0.6859, 0.4749], ["H", 0.893, 0.8513, 0.2417], ["H", 0.9592, 0.7849, 0.2771], ["H", 0.9593, 0.0842, 0.1954], ["H", 0.769, 0.747, 0.3124], ["H", 0.5221, 0.5339, 0.8626], ["H", 0.9131, 0.786, 0.8245], ["H", 0.7062, 0.0657, 0.8336], ["H", 0.3622, 0.0658, 0.9055]]}, "definitions": "The barrier for holes is the channel's valence edge less the insulator's, and that for electrons is the insulator's conduction edge less the channel's. By our own rule, the glass's valence edge passes over one filled level for every 20 anions, which in oxides usually puts it 0.2 to 0.7 eV under the highest, and with nitrogen can put it further. Its conduction edge passes over up to as many empty levels that are spread over fewer than ten atoms.", "run_times": ["r²SCAN and HSE06 on the channel in our DFT code, 2 runs (3 to 12 atoms): 8 to 30 s each on 16 vCPUs (AMD EPYC, Intel Xeon).", "melt, quench and vibrations of the glass with PET-MAD, 6 runs (106 atoms): 2,330 to 3,290 s each on 4 vCPUs (AMD EPYC).", "r²SCAN relaxation of the glass in our DFT code, 6 runs (106 atoms): 191 to 702 s each on 16 vCPUs (AMD EPYC, Intel Xeon).", "levels of the glass in our DFT code, once with HSE06 and twice with dielectric-dependent PBE0, 6 runs (106 atoms): 245 to 395 s each on 16 vCPUs (AMD EPYC).", "melt and quench of the film with PET-MAD, 16 runs (130 atoms): 1,498 to 1,637 s each on 4 vCPUs (AMD EPYC).", "relaxation of the sheet on the film with PET-MAD and D3, 16 runs (166 atoms): 417 to 901 s each on 4 vCPUs (AMD EPYC).", "r²SCAN+rVV10 relaxation of the stack in our DFT code, 16 runs (166 atoms): 62 to 197 s each on 16 vCPUs (AMD EPYC, Intel Xeon)."]}